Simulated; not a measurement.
{"formula": "Ti2Nb2Co", "space_group": "I4/mmm", "property": "magnetocrystalline anisotropy and orbital moments", "method": {"name": "r²SCAN with spin–orbit coupling, in the projected form, by second variation, summed by tetrahedra", "program": "dft", "known_error": "On 20 ferromagnetic metals in our tests, given their measured structures and orders, it had the measured easy direction for 16 and the anisotropy constant within a factor of two for 10, but another order can reverse its sign. r²SCAN has no unique form for spins that can tilt. On 60 random magnets with small cells, in the DFT code but with smearing, older PAW data and coarser k-meshes, the spin–orbit part in its multicollinear form, which we trust less, differed from the projected form's by a median of 21%, and had the other sign for 6. In the projected form, second variation came within 10% of self-consistent runs for 56 of the 58 of those that had both."}, "notes": ["The anisotropy is for 0 K, and includes the dipolar energy. We haven't tested the orbital moments against measurements.", "The remaining notes are on the crystal's structure and ground state.", "r²SCAN puts the magnetic metals Cr, Fe and Co too low in energy beside many of their compounds, so one that has been made can seem unstable, most of all where that element is among its competing phases.", "r²SCAN can give a metal moments that are too large, or that the real one lacks, and can choose the wrong order."], "structure": {"cell": {"a": 3.156, "c": 15.981}, "sites": [["Ti", "4e", 0, 0, 0.4094], ["Nb", "4e", 0, 0, 0.1984], ["Co", "2a", 0, 0, 0]], "relaxed_in": "r²SCAN", "starting_structure": "a calculated one from the Alexandria database"}, "values": {"anisotropy_constant_MJ_per_m3": -0.081, "anisotropy_energy_meV_per_magnetic_atom": -0.04, "easy_plane_at_right_angles_to": "c", "direction_is_clear_of_the_k_point_error": true, "orbital_moments_μB": {"spins along c": {"Ti": -0.013, "Co": 0.052}, "spins along a": {"Ti": -0.014, "Co": 0.054}}}, "ground_state": {"method": "r²SCAN", "program": "dft", "energy_above_hull_meV_per_atom": 62, "magnetic_order": "antiferromagnetic"}, "notes_on_the_results": {"notes": ["In the calculated order, spins are parallel out to 7.06 Å, and opposed in all of the Co–Co pairs at 8.30 Å and in none at 8.93 Å. The real crystal's pattern can be another.", "Spin–orbit coupling is added to the collinear state by second variation. In r²SCAN the spin moments within atomic spheres are Ti ±0.27, Co ±1.42 μB.", "The spins lie in the plane at right angles to c. Along c they cost 0.040 meV per magnetic atom more, so K = −0.081 MJ/m³, to within about 0.007 from the k-points and how they are summed.", "In meV per magnetic atom, the energy along a less that along c is made of −0.0359 from spin–orbit coupling in second variation with smearing, +0.0024 from removing the smearing and −0.0068 from the dipolar fields between the atoms (without a sample's shape). Half the change in each element's spin–orbit energy is Ti −0.0025, Nb +0.0237, Co −0.0587. That splits what two elements cause together equally between them, and would add up to the first part if second order were exact.", "Orbital moments are means over a site's atoms, projected on orthogonalised (Löwdin) atomic orbitals, in second variation, and positive where parallel to the atom's spin.", "The dipolar part is summed over the spin density of the run without spin–orbit coupling. It leaves out each atom's field on itself, taking an atom to be all the points that lie nearest to it. With touching spheres as the atoms, it would be −0.0061 meV per magnetic atom, in place of −0.0068.", "In its projected form, r²SCAN sees the spin density only along the direction that is being tested, so a tilt of the spins away from that direction has no exchange field.", "The finest k-mesh has 2,304 points. The directions' energies are summed on it by tetrahedra, which have no smearing but converge more slowly with the k-mesh. The density, the spin and orbital moments and the elements' shares have a Gaussian smearing of 0.1 eV. The PAW data and the cutoff, of 561 eV, are the defaults of the DFT code."]}, "run_times": {"this_property": ["r²SCAN single point (10 atoms, 288 k-points, spin-polarised): 11 s on 4 vCPUs (Intel Xeon).", "NumPy and SciPy, dipolar sum over the spin density: 2 s on 4 vCPUs (Intel Xeon).", "r²SCAN single point with force-theorem magnetic anisotropy, continued from the converged state (10 atoms, 288 k-points, 2,304-point k-mesh for the non-self-consistent bands, spin-polarised): 2.7 min on 4 vCPUs (Intel Xeon).", "Together these used 12 vCPU-minutes."]}}